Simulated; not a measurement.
{"formula": "Y4Sb3", "space_group": "I-43d", "property": "surface energy and work function", "of": {"face": "(1 1 0)", "terminations": ["half a plane of Sb, with Y at 0.68 Å beneath it as cut", "half a plane of Sb, with Y at 0.68 Å beneath it as cut"]}, "method": {"name": "r²SCAN+rVV10 on a slab", "program": "dft", "known_error": "In our r²SCAN tests on four faces of Fe and Ni, work functions were 0.25 to 1.0 eV too low, and Fe's mean surface energy matched measurement; other magnets' are untested."}, "notes": ["The slab was started in the crystal's magnetic order, and no other was tried at the face.", "The surface stress is rough: in our test on one face of a metal, it went from 0.8 to 1.9 N/m with the mesh and the thickness.", "The cut leaves half of one plane on each side, and a face that ends in a whole plane can have very different values.", "The cut breaks 20.1 Y–Sb (3.08 to 3.29 Å) and 6.7 Y–Y (3.52 Å) bonds per nm², for the two new faces together.", "The slab's two sides end in the same planes, but their atoms may lie differently, so its energy and stress are their means, and any pair of numbers has one for each.", "The slab is bare and stoichiometric. A learned potential (PET-OMat) chose its cut and starting positions, from which r²SCAN+rVV10 relaxed it, with its middle held. A reconstruction may have been missed, and no other thickness was tried.", "The values leave out spin–orbit coupling."], "caution": "The crystal's structure or ground state is in some doubt; see the notes after the results.", "structure": {"cell": {"a": 9.19}, "sites": [["Y", "16c", 0.0724, 0.0724, 0.0724], ["Sb", "12a", 0.375, 0, 0.25]], "relaxed_in": "r²SCAN+rVV10", "starting_structure": "a calculated one from the Materials Project", "slab": {"atoms": 56, "thickness_A": 13.0, "surface_cell": {"a": 7.96, "b": 15.24, "gamma": 100.0}}}, "values": {"mean_surface_energy_J_per_m2": 1.15, "work_function_eV": [3.63, 3.65], "mean_tensile_surface_stress_averaged_over_directions_N_per_m": 0.6, "outer_atoms_move_out_from_slab_middle_A": [{"Sb": -0.09}, {"Sb": -0.1}]}, "ground_state": {"method": "r²SCAN+rVV10", "program": "dft", "energy_above_hull_meV_per_atom": 34, "magnetic_order": "ferromagnetic"}, "notes_on_the_results": {"notes": ["Another cut of this face gives 1.15 J/m², as the mean of its two sides.", "Another cut of this face gives 1.21 J/m².", "The remaining notes are on the crystal's structure and ground state.", "DFT often gives a metal weak moments that the real one lacks, so this one's may not be real."]}, "run_times": {"this_property": ["The learned potential PET-OMat, first guess at the structure, which DFT may not use (14 atoms): 9 s on 4 vCPUs (Intel Xeon).", "The learned potential PET-OMat, screening and relaxations of candidate slabs, 3 runs (at most 96 atoms): from 50 s (1 face) to 2.4 min (8 faces) on 16 vCPUs (AMD EPYC), summing to 4.5 min.", "r²SCAN+rVV10 relaxation in a fixed cell, 6 runs (spin-polarised, cell with vacuum): from 3.2 min (42 atoms, 16 k-points, 5 steps) to 12 min (56 atoms, 15 k-points, 5 steps) on 16 vCPUs (AMD EPYC), summing to 42 min.", "r²SCAN+rVV10 relaxation in a fixed cell, 2 runs (84 atoms, spin-polarised, cell with vacuum): 5.2 min (8 k-points, 5 steps) and 8.1 min (9 k-points, 6 steps) on 32 vCPUs (AMD EPYC).", "r²SCAN+rVV10 single point, 14 runs (spin-polarised): from 2.0 min (14 atoms, 490 k-points) to 15 min (84 atoms, 18 k-points, cell with vacuum) on 16 vCPUs (AMD EPYC), summing to 99 min.", "Together these used 46 vCPU-hours.", "These runs were for 8 cuts of its faces together."]}}